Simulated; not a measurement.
{"formula": "Ba8InAl2", "space_group": "Immm", "property": "plasma frequency and Fermi velocity", "method": {"name": "r²SCAN", "program": "The DFT code and BoltzTraP2 26.3.1", "known_error": "In our tests on 28 metals, its plasma frequencies missed the measured ones by 13% in the median and were mostly too high, most of all in the magnets Fe and FeSn, at 1.7 and 2.6 times the measured."}, "notes": ["BoltzTraP2 interpolated the bands from 1455 irreducible k-points. The sums over the Fermi surface are at 300 K, without spin–orbit coupling. The plasma frequency is Drude's, unscreened. All electrons are taken to have one mean free path λ, which isn't calculated. Correlations that make electrons heavier are left out.", "These are the figures of the magnetic order that is given, and can change much with that order."], "caution": "The crystal's structure or ground state is in some doubt; see the notes after the results.", "structure": {"cell": {"a": 5.851, "b": 9.321, "c": 17.503}, "sites": [["Ba", "4g", 0, 0.3123, 0], ["Ba", "4i", 0, 0, 0.1471], ["Ba", "8l", 0, 0.2188, 0.3429], ["In", "2b", 0, 0.5, 0.5], ["Al", "4j", 0.5, 0, 0.3127]], "relaxed_in": "r²SCAN", "starting_structure": "a calculated one from the Alexandria database"}, "values": {"plasma_frequency_eV": 1.48, "rms_fermi_velocity_1e5_m_per_s": 2.8, "resistivity_times_mean_free_path_1e-16_ohm_m2": 67.8, "lowest_plasma_frequency_eV": 1.24, "highest_plasma_frequency_eV": 1.79, "resistivity_times_mean_free_path_along_best_axis_1e-16_ohm_m2": 50.3, "resistivity_times_mean_free_path_along_worst_axis_1e-16_ohm_m2": 93.6, "spin_polarisation_of_current_percent": 32}, "ground_state": {"method": "r²SCAN", "program": "dft", "energy_above_hull_meV_per_atom": 66, "magnetic_order": "ferromagnetic", "kind_of_order_is_decided_in_this_method": false}, "notes_on_the_results": {"notes": ["The plasma frequency is 1.79 eV along b, 1.35 along a and 1.24 along c, with a root mean square of 1.48.", "The resistivity times λ is 50.3 × 10⁻¹⁶ Ω m² along b, 73.2 along a and 93.6 along c, with a harmonic mean of 67.8.", "The mean plasma frequency is 1.20 eV for the majority spin and 0.86 eV for the minority spin, which add in squares. In these sums the two spins have 0.30 and 0.16 states per eV and atom, with root-mean-square velocities of 2.83 and 2.74 × 10⁵ m/s. With one relaxation time, the current's spin polarisation is 32%, in favour of the majority spin.", "The remaining notes are on the crystal's structure and ground state.", "The magnetic order is undecided, since a rougher run with opposed spins, which are slight within the atomic spheres, ended near or below parallel spins and wasn't followed up. DFT often gives a metal weak moments that the real one lacks, so this one's may not be real."]}, "run_times": {"this_property": ["r²SCAN single point with band energies, 10 runs (11 atoms, 192 k-points, spin-polarised): from 35 s (bands at 210 k-points) to 1.9 min (bands at 320 k-points) on 16 vCPUs, summing to 13 min.", "BoltzTraP2, band interpolation and Boltzmann transport, 5 runs (11 atoms, 19 bands): from 3 s (34 irreducible k-points) to 15 s (1,455 irreducible k-points) on 4 vCPUs (AMD EPYC), summing to 30 s.", "Together these used 3.4 vCPU-hours."]}}